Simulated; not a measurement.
{"material": "amorphous Al₅₃Si₄₇ oxide", "nominal_atomic_percent": {"Al": 19.38, "O": 63.44, "Si": 17.18}, "how_its_cells_were_made": "The learned potential PET-MAD-S 1.6 cooled 6 melts of about 101 atoms (starting temperature 3800 to 4300 K) at 85 to 94 K/ps, with its pressure corrected to DFT's, to 45% of their starting temperature, and then to 300 K in a few ps. VASP, in r²SCAN+rVV10 without spin, then relaxed each glass's atoms and volume at 0 K. Springs kept the hot anions from pairing. So fast a quench leaves more disorder than a real glass has, and the composition may really crystallise or unmix.", "cell": "Number 2 of 6. One cell's values scatter about the glass's.", "atoms_in_the_cell": {"Al": 20, "O": 66, "Si": 18}, "structure": {"method": "A learned potential's quench, last relaxed in r²SCAN+rVV10 by our DFT code.", "cubic_cell_side_angstrom": 10.978, "positions_angstrom": {"Al": [[9.6, 9.68, 2.14], [4.7, 2.02, 7.85], [4.17, 3.88, 1.51], [10.33, 7.41, 6.3], [5.44, 5.02, 3.66], [5.08, 1.51, 10.77], [6.74, 2.99, 1.52], [8.73, 5.48, 10.95], [5.41, 0.01, 5.65], [2.65, 1.25, 1.52], [7.4, 8.8, 6.74], [2.51, 2.95, 9.85], [3.24, 9.54, 3.52], [1.6, 9.8, 1.59], [4.89, 8.43, 7.66], [7.37, 2.5, 4.74], [0.9, 9.23, 7.47], [0.44, 10.23, 4.63], [2.1, 3.36, 6.63], [4.76, 7.17, 2.0]], "O": [[4.08, 0.9, 6.62], [3.13, 10.76, 2.28], [1.22, 4.5, 3.68], [8.34, 9.97, 7.53], [8.87, 7.33, 7.26], [7.84, 6.18, 9.64], [7.52, 5.1, 7.27], [4.94, 5.11, 7.12], [2.54, 9.78, 7.35], [10.17, 2.63, 1.79], [0.83, 2.81, 9.61], [9.62, 4.77, 3.32], [5.77, 9.67, 6.74], [10.79, 9.82, 8.63], [1.5, 0.29, 5.55], [0.3, 5.04, 8.34], [10.7, 6.11, 5.28], [6.06, 2.81, 7.14], [5.23, 8.69, 0.79], [8.63, 8.47, 2.81], [9.53, 6.77, 0.77], [0.8, 7.41, 7.47], [6.47, 1.04, 4.86], [8.01, 4.35, 1.25], [3.81, 7.44, 6.71], [2.87, 2.84, 2.36], [2.78, 2.93, 5.08], [5.52, 3.47, 2.76], [0.02, 8.85, 1.32], [8.95, 0.44, 9.64], [5.24, 1.11, 9.16], [9.51, 3.17, 8.21], [9.5, 0.27, 1.27], [10.89, 9.07, 5.88], [8.85, 2.65, 5.64], [3.22, 1.72, 10.91], [1.19, 6.53, 0.41], [0.44, 2.99, 6.46], [10.27, 10.88, 3.4], [7.92, 2.67, 3.03], [4.18, 5.62, 4.71], [1.46, 9.43, 3.45], [4.42, 5.48, 2.13], [3.79, 6.95, 0.2], [10.07, 0.87, 7.19], [3.88, 10.2, 4.99], [9.95, 4.39, 10.5], [7.43, 1.76, 0.43], [6.31, 9.56, 2.91], [0.83, 1.85, 3.47], [7.39, 8.31, 5.07], [2.51, 6.24, 9.13], [3.69, 8.05, 2.93], [4.38, 8.78, 9.26], [6.32, 6.91, 3.01], [2.91, 4.41, 10.97], [7.49, 10.07, 0.51], [0.98, 0.57, 1.32], [0.29, 6.75, 2.82], [6.5, 7.56, 7.78], [2.55, 9.26, 0.2], [6.51, 4.19, 5.01], [5.3, 0.37, 1.09], [3.12, 2.93, 8.13], [2.35, 5.26, 6.71], [5.33, 3.17, 0.36]], "Si": [[1.47, 6.02, 7.93], [8.32, 0.48, 0.12], [2.88, 10.83, 6.19], [7.19, 8.25, 3.5], [3.88, 5.94, 6.22], [10.76, 1.18, 2.31], [2.54, 5.99, 10.73], [7.71, 6.48, 8.09], [1.9, 3.04, 3.74], [3.9, 8.57, 10.73], [10.96, 7.17, 1.3], [10.96, 5.53, 3.82], [10.61, 3.79, 9.2], [9.05, 3.64, 2.36], [6.09, 10.0, 1.35], [9.52, 10.75, 8.26], [6.28, 4.31, 6.65], [9.94, 2.44, 6.8]]}}, "density": {"method": "The volume that VASP's r²SCAN+rVV10 gave after the learned potential's quench.", "known_error": "It was 4% from the measured density (root mean square) in 45 oxide glasses and dense films.", "g_per_cm3": 2.64}, "thermal_conductivity": {"method": "Calculated by the harmonic theory of Allen and Feldman, in r²SCAN+rVV10 without spin, by our plane-wave PAW DFT code. That relaxed the cell's atoms again at its volume, to 0.003 eV/Å, and found its force constants by perturbation theory, at 500 eV and Γ. They were interpolated to 4×4×4 wavevectors, with the long-ranged forces of the Born charges. A mode's diffusivity sums its couplings to the others by the heat flux, and we gave that sum's delta function a Gaussian's standard deviation of 1.5 meV, which is four spacings of the lower half of the modes. The modes have Bose–Einstein statistics, and the structure is frozen at every temperature. Anharmonicity, the long free paths of sound waves, any electrons' heat and a film's interfaces are left out.", "known_error": "It usually reads low, and it failed its check on films. For about 55 bulk oxide glasses at room temperature, it gave a median 0.8 of the measured value, and 0.65 to 1.1 for eight in ten. About a quarter of those were measured as diffusivities, which we multiplied by our own heat capacities. For 19 oxide and nitride films the median was 0.8 too, but that range was 0.5 to 1.6, and it predicted the changes between one laboratory's films no better than assuming none. In–Zn and In–Ga–Zn oxides read 0.45 to 0.75, and no oxide of Hf or Zr could be checked. Other temperatures are nearly unchecked, and the cold values can be much lower still, as Si₃N₄'s was at 100 K.", "at_300_k_w_per_m_k": 1.06, "along_x_y_and_z_at_300_k_w_per_m_k": [1.07, 1.02, 1.08], "by_temperature_w_per_m_k": {"100 K": 0.484, "150 K": 0.7, "200 K": 0.857, "250 K": 0.972, "300 K": 1.06, "400 K": 1.17, "500 K": 1.24, "600 K": 1.29}}, "dielectric_response": {"method": "Perturbation theory in r²SCAN+rVV10 by our DFT code, on a shifted 2×2×2 mesh, with the ions' part from the harmonic modes at Γ. One soft mode can dominate that part in a cell.", "known_error": "These weren't themselves checked against measurements. In 356 oxide cells both constants were a median 2% above those of a method in VASP, whose static constant erred by about 25% against measured oxides. That one was 1.6 to 1.8 times too high for five of nine films with much La or Zr, and only 0.4 to 0.6 of the four highest measured constants, those of Nb₂O₅, SrTa₂O₆, LaLuO₃ and a bismuth borate.", "electronic_dielectric_constant": 2.45, "static_dielectric_constant": 6.15, "mean_born_charges_e": {"Al": 2.72, "O": -1.7, "Si": 3.21}}, "run_times": ["r²SCAN+rVV10 relaxation, perturbation theory with a field and Allen–Feldman sums in our DFT code (104 atoms): 418 s on 16 vCPUs (AMD EPYC)."]}